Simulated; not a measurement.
{"series": "CH₃OH splitting across the bonds of amorphous silicon oxycarbide with 9% C and no H", "what_changes": "the bond", "about": "These values are gathered from the members' own records, and the series may have further members that aren't given here. A pair of members is compared in the methods that have both. The methods disagree on it if two put it in opposite orders, each by more than any stated margin, and it's otherwise too close to tell if one is within that margin. Signs are counted likewise. A percentage is null where the mean size is within the margin. Agreement between methods doesn't show that they're right.", "quantities": [{"quantity": "the lowest top over the free gas, in eV", "methods_and_checks": ["Plane-wave PAW DFT in VASP 6.6.1, at Γ, in periodic amorphous cells with no surface, which a learned potential quenched or annealed and DFT relaxed. The learned potential PET-MAD searched the bonds, and r²SCAN+rVV10 repeated a few. The other methods are single points at its structures. A molecule H–Y splits across a bond M–X, to give M–Y and X–H. It reacts, with no second one to help it, and energies have no zero-point term. A top is a path's highest saddle, and its barrier counts from the lowest minimum found before it, inside the film. A lowest value is among the few bonds that DFT repeated, and a typical one is a mean over about three near the potential's median. Energies over the free gas include the strain of making room in a cell of fixed volume, which a surface would spare, and which can outweigh the bonds' own energies in a dense film or for a large molecule. At a metal, Y usually ends among several cations, of which M is only one and needn't be the nearest, so a film's different bonds can give much the same products. In a silicate X may have no second Si, so that the reaction there cuts no bridge between two Si. These reactions missed our thin check against measurements: the lowest energies of reaction were about 1.1 eV (530%) too low, the measured ones lay between our lowest and typical ones, and one of three orders was wrong. In small molecules all four functionals put such tops about 0.2 eV (15%) under CCSD(T)'s, so their agreement doesn't bound the error. A typical value is also unsure by about 0.2 eV (11 to 27%), from the choice of bonds. In films with a metal, a harder search moved values by up to 0.4 eV (about half their size), and a large molecule's typical ones by far more."], "members": [{"member": "Si–C", "r²SCAN+rVV10": 0.18, "r²SCAN": 0.6, "rev-vdW-DF2": 0.3, "PBE0-D3(BJ)": 0.3}, {"member": "Si–O", "r²SCAN+rVV10": -0.49, "r²SCAN": -0.19, "rev-vdW-DF2": -0.35, "PBE0-D3(BJ)": -0.47}], "agreement": {"margin": 0.1, "all methods": {"on_each_member's_sign": {"agree": 2, "disagree": 0}, "on_each_pair's_order": {"agree": 1, "disagree": 0}}, "r²SCAN against r²SCAN+rVV10": {"on_each_member's_sign": {"agree": 2, "disagree": 0}, "on_each_pair's_order": {"agree": 1, "disagree": 0}, "mean_difference": 0.36, "mean_absolute_difference_as_percent_of_the_mean_size": 107.5, "mean_absolute_difference_in_changes_between_members_as_percent_of_their_mean_size": 17.9}, "rev-vdW-DF2 against r²SCAN+rVV10": {"on_each_member's_sign": {"agree": 2, "disagree": 0}, "on_each_pair's_order": {"agree": 1, "disagree": 0}, "mean_difference": 0.13, "mean_absolute_difference_as_percent_of_the_mean_size": 38.8, "mean_absolute_difference_in_changes_between_members_as_percent_of_their_mean_size": 3.0}, "PBE0-D3(BJ) against r²SCAN+rVV10": {"on_each_member's_sign": {"agree": 2, "disagree": 0}, "on_each_pair's_order": {"agree": 1, "disagree": 0}, "mean_difference": 0.07, "mean_absolute_difference_as_percent_of_the_mean_size": 20.9, "mean_absolute_difference_in_changes_between_members_as_percent_of_their_mean_size": 14.9}}}, {"quantity": "the barrier at the bond with the lowest top, in eV", "methods_and_checks": ["Plane-wave PAW DFT in VASP 6.6.1, at Γ, in periodic amorphous cells with no surface, which a learned potential quenched or annealed and DFT relaxed. The learned potential PET-MAD searched the bonds, and r²SCAN+rVV10 repeated a few. The other methods are single points at its structures. A molecule H–Y splits across a bond M–X, to give M–Y and X–H. It reacts, with no second one to help it, and energies have no zero-point term. A top is a path's highest saddle, and its barrier counts from the lowest minimum found before it, inside the film. A lowest value is among the few bonds that DFT repeated, and a typical one is a mean over about three near the potential's median. Energies over the free gas include the strain of making room in a cell of fixed volume, which a surface would spare, and which can outweigh the bonds' own energies in a dense film or for a large molecule. At a metal, Y usually ends among several cations, of which M is only one and needn't be the nearest, so a film's different bonds can give much the same products. In a silicate X may have no second Si, so that the reaction there cuts no bridge between two Si. These reactions missed our thin check against measurements: the lowest energies of reaction were about 1.1 eV (530%) too low, the measured ones lay between our lowest and typical ones, and one of three orders was wrong. In small molecules all four functionals put such tops about 0.2 eV (15%) under CCSD(T)'s, so their agreement doesn't bound the error. A typical value is also unsure by about 0.2 eV (11 to 27%), from the choice of bonds. In films with a metal, a harder search moved values by up to 0.4 eV (about half their size), and a large molecule's typical ones by far more."], "members": [{"member": "Si–C", "r²SCAN+rVV10": 0.73, "r²SCAN": 0.81, "rev-vdW-DF2": 0.81, "PBE0-D3(BJ)": 0.81}, {"member": "Si–O", "r²SCAN+rVV10": 0.66, "r²SCAN": 0.62, "rev-vdW-DF2": 0.71, "PBE0-D3(BJ)": 0.59}], "agreement": {"margin": 0.1, "all methods": {"on_each_member's_sign": {"agree": 2, "disagree": 0}, "on_each_pair's_order": {"agree": 0, "disagree": 0, "too_close_to_tell": 1}}, "r²SCAN against r²SCAN+rVV10": {"on_each_member's_sign": {"agree": 2, "disagree": 0}, "on_each_pair's_order": {"agree": 0, "disagree": 0, "too_close_to_tell": 1}, "mean_difference": 0.02, "mean_absolute_difference_as_percent_of_the_mean_size": 8.6, "mean_absolute_difference_in_changes_between_members_as_percent_of_their_mean_size": null}, "rev-vdW-DF2 against r²SCAN+rVV10": {"on_each_member's_sign": {"agree": 2, "disagree": 0}, "on_each_pair's_order": {"agree": 0, "disagree": 0, "too_close_to_tell": 1}, "mean_difference": 0.065, "mean_absolute_difference_as_percent_of_the_mean_size": 9.4, "mean_absolute_difference_in_changes_between_members_as_percent_of_their_mean_size": null}, "PBE0-D3(BJ) against r²SCAN+rVV10": {"on_each_member's_sign": {"agree": 2, "disagree": 0}, "on_each_pair's_order": {"agree": 0, "disagree": 0, "too_close_to_tell": 1}, "mean_difference": 0.005, "mean_absolute_difference_as_percent_of_the_mean_size": 10.8, "mean_absolute_difference_in_changes_between_members_as_percent_of_their_mean_size": null}}}, {"quantity": "the lowest energy of reaction, in eV", "methods_and_checks": ["Plane-wave PAW DFT in VASP 6.6.1, at Γ, in periodic amorphous cells with no surface, which a learned potential quenched or annealed and DFT relaxed. The learned potential PET-MAD searched the bonds, and r²SCAN+rVV10 repeated a few. The other methods are single points at its structures. A molecule H–Y splits across a bond M–X, to give M–Y and X–H. It reacts, with no second one to help it, and energies have no zero-point term. A top is a path's highest saddle, and its barrier counts from the lowest minimum found before it, inside the film. A lowest value is among the few bonds that DFT repeated, and a typical one is a mean over about three near the potential's median. Energies over the free gas include the strain of making room in a cell of fixed volume, which a surface would spare, and which can outweigh the bonds' own energies in a dense film or for a large molecule. At a metal, Y usually ends among several cations, of which M is only one and needn't be the nearest, so a film's different bonds can give much the same products. In a silicate X may have no second Si, so that the reaction there cuts no bridge between two Si. These reactions missed our thin check against measurements: the lowest energies of reaction were about 1.1 eV (530%) too low, the measured ones lay between our lowest and typical ones, and one of three orders was wrong. In small molecules all four functionals put such tops about 0.2 eV (15%) under CCSD(T)'s, so their agreement doesn't bound the error. A typical value is also unsure by about 0.2 eV (11 to 27%), from the choice of bonds. In films with a metal, a harder search moved values by up to 0.4 eV (about half their size), and a large molecule's typical ones by far more."], "members": [{"member": "Si–C", "r²SCAN+rVV10": -2.76, "r²SCAN": -2.51, "rev-vdW-DF2": -2.51, "PBE0-D3(BJ)": -2.67}, {"member": "Si–O", "r²SCAN+rVV10": -1.79, "r²SCAN": -1.44, "rev-vdW-DF2": -1.41, "PBE0-D3(BJ)": -1.84}], "agreement": {"margin": 0.1, "all methods": {"on_each_member's_sign": {"agree": 2, "disagree": 0}, "on_each_pair's_order": {"agree": 1, "disagree": 0}}, "r²SCAN against r²SCAN+rVV10": {"on_each_member's_sign": {"agree": 2, "disagree": 0}, "on_each_pair's_order": {"agree": 1, "disagree": 0}, "mean_difference": 0.3, "mean_absolute_difference_as_percent_of_the_mean_size": 13.2, "mean_absolute_difference_in_changes_between_members_as_percent_of_their_mean_size": 10.3}, "rev-vdW-DF2 against r²SCAN+rVV10": {"on_each_member's_sign": {"agree": 2, "disagree": 0}, "on_each_pair's_order": {"agree": 1, "disagree": 0}, "mean_difference": 0.315, "mean_absolute_difference_as_percent_of_the_mean_size": 13.8, "mean_absolute_difference_in_changes_between_members_as_percent_of_their_mean_size": 13.4}, "PBE0-D3(BJ) against r²SCAN+rVV10": {"on_each_member's_sign": {"agree": 2, "disagree": 0}, "on_each_pair's_order": {"agree": 1, "disagree": 0}, "mean_difference": 0.02, "mean_absolute_difference_as_percent_of_the_mean_size": 3.1, "mean_absolute_difference_in_changes_between_members_as_percent_of_their_mean_size": 14.4}}}, {"quantity": "a typical top over the free gas, in eV", "methods_and_checks": ["Plane-wave PAW DFT in VASP 6.6.1, at Γ, in periodic amorphous cells with no surface, which a learned potential quenched or annealed and DFT relaxed. The learned potential PET-MAD searched the bonds, and r²SCAN+rVV10 repeated a few. The other methods are single points at its structures. A molecule H–Y splits across a bond M–X, to give M–Y and X–H. It reacts, with no second one to help it, and energies have no zero-point term. A top is a path's highest saddle, and its barrier counts from the lowest minimum found before it, inside the film. A lowest value is among the few bonds that DFT repeated, and a typical one is a mean over about three near the potential's median. Energies over the free gas include the strain of making room in a cell of fixed volume, which a surface would spare, and which can outweigh the bonds' own energies in a dense film or for a large molecule. At a metal, Y usually ends among several cations, of which M is only one and needn't be the nearest, so a film's different bonds can give much the same products. In a silicate X may have no second Si, so that the reaction there cuts no bridge between two Si. These reactions missed our thin check against measurements: the lowest energies of reaction were about 1.1 eV (530%) too low, the measured ones lay between our lowest and typical ones, and one of three orders was wrong. In small molecules all four functionals put such tops about 0.2 eV (15%) under CCSD(T)'s, so their agreement doesn't bound the error. A typical value is also unsure by about 0.2 eV (11 to 27%), from the choice of bonds. In films with a metal, a harder search moved values by up to 0.4 eV (about half their size), and a large molecule's typical ones by far more."], "members": [{"member": "Si–C", "note": "It's over 3 bonds.", "r²SCAN+rVV10": 2.72, "r²SCAN": 3.14, "rev-vdW-DF2": 2.82, "PBE0-D3(BJ)": 2.77}, {"member": "Si–O", "note": "It's over 3 bonds.", "r²SCAN+rVV10": 1.62, "r²SCAN": 2.03, "rev-vdW-DF2": 1.72, "PBE0-D3(BJ)": 1.68}], "agreement": {"margin": 0.1, "all methods": {"on_each_member's_sign": {"agree": 2, "disagree": 0}, "on_each_pair's_order": {"agree": 1, "disagree": 0}}, "r²SCAN against r²SCAN+rVV10": {"on_each_member's_sign": {"agree": 2, "disagree": 0}, "on_each_pair's_order": {"agree": 1, "disagree": 0}, "mean_difference": 0.415, "mean_absolute_difference_as_percent_of_the_mean_size": 19.1, "mean_absolute_difference_in_changes_between_members_as_percent_of_their_mean_size": 0.9}, "rev-vdW-DF2 against r²SCAN+rVV10": {"on_each_member's_sign": {"agree": 2, "disagree": 0}, "on_each_pair's_order": {"agree": 1, "disagree": 0}, "mean_difference": 0.1, "mean_absolute_difference_as_percent_of_the_mean_size": 4.6, "mean_absolute_difference_in_changes_between_members_as_percent_of_their_mean_size": 0.0}, "PBE0-D3(BJ) against r²SCAN+rVV10": {"on_each_member's_sign": {"agree": 2, "disagree": 0}, "on_each_pair's_order": {"agree": 1, "disagree": 0}, "mean_difference": 0.055, "mean_absolute_difference_as_percent_of_the_mean_size": 2.5, "mean_absolute_difference_in_changes_between_members_as_percent_of_their_mean_size": 0.9}}}, {"quantity": "a typical barrier, in eV", "methods_and_checks": ["Plane-wave PAW DFT in VASP 6.6.1, at Γ, in periodic amorphous cells with no surface, which a learned potential quenched or annealed and DFT relaxed. The learned potential PET-MAD searched the bonds, and r²SCAN+rVV10 repeated a few. The other methods are single points at its structures. A molecule H–Y splits across a bond M–X, to give M–Y and X–H. It reacts, with no second one to help it, and energies have no zero-point term. A top is a path's highest saddle, and its barrier counts from the lowest minimum found before it, inside the film. A lowest value is among the few bonds that DFT repeated, and a typical one is a mean over about three near the potential's median. Energies over the free gas include the strain of making room in a cell of fixed volume, which a surface would spare, and which can outweigh the bonds' own energies in a dense film or for a large molecule. At a metal, Y usually ends among several cations, of which M is only one and needn't be the nearest, so a film's different bonds can give much the same products. In a silicate X may have no second Si, so that the reaction there cuts no bridge between two Si. These reactions missed our thin check against measurements: the lowest energies of reaction were about 1.1 eV (530%) too low, the measured ones lay between our lowest and typical ones, and one of three orders was wrong. In small molecules all four functionals put such tops about 0.2 eV (15%) under CCSD(T)'s, so their agreement doesn't bound the error. A typical value is also unsure by about 0.2 eV (11 to 27%), from the choice of bonds. In films with a metal, a harder search moved values by up to 0.4 eV (about half their size), and a large molecule's typical ones by far more."], "members": [{"member": "Si–C", "note": "It's over 3 bonds.", "r²SCAN+rVV10": 3.54, "r²SCAN": 3.61, "rev-vdW-DF2": 3.55, "PBE0-D3(BJ)": 3.54}, {"member": "Si–O", "note": "It's over 3 bonds.", "r²SCAN+rVV10": 2.4, "r²SCAN": 2.44, "rev-vdW-DF2": 2.42, "PBE0-D3(BJ)": 2.39}], "agreement": {"margin": 0.1, "all methods": {"on_each_member's_sign": {"agree": 2, "disagree": 0}, "on_each_pair's_order": {"agree": 1, "disagree": 0}}, "r²SCAN against r²SCAN+rVV10": {"on_each_member's_sign": {"agree": 2, "disagree": 0}, "on_each_pair's_order": {"agree": 1, "disagree": 0}, "mean_difference": 0.055, "mean_absolute_difference_as_percent_of_the_mean_size": 1.9, "mean_absolute_difference_in_changes_between_members_as_percent_of_their_mean_size": 2.6}, "rev-vdW-DF2 against r²SCAN+rVV10": {"on_each_member's_sign": {"agree": 2, "disagree": 0}, "on_each_pair's_order": {"agree": 1, "disagree": 0}, "mean_difference": 0.015, "mean_absolute_difference_as_percent_of_the_mean_size": 0.5, "mean_absolute_difference_in_changes_between_members_as_percent_of_their_mean_size": 0.9}, "PBE0-D3(BJ) against r²SCAN+rVV10": {"on_each_member's_sign": {"agree": 2, "disagree": 0}, "on_each_pair's_order": {"agree": 1, "disagree": 0}, "mean_difference": -0.005, "mean_absolute_difference_as_percent_of_the_mean_size": 0.2, "mean_absolute_difference_in_changes_between_members_as_percent_of_their_mean_size": 0.9}}}, {"quantity": "a typical energy of reaction, in eV", "methods_and_checks": ["Plane-wave PAW DFT in VASP 6.6.1, at Γ, in periodic amorphous cells with no surface, which a learned potential quenched or annealed and DFT relaxed. The learned potential PET-MAD searched the bonds, and r²SCAN+rVV10 repeated a few. The other methods are single points at its structures. A molecule H–Y splits across a bond M–X, to give M–Y and X–H. It reacts, with no second one to help it, and energies have no zero-point term. A top is a path's highest saddle, and its barrier counts from the lowest minimum found before it, inside the film. A lowest value is among the few bonds that DFT repeated, and a typical one is a mean over about three near the potential's median. Energies over the free gas include the strain of making room in a cell of fixed volume, which a surface would spare, and which can outweigh the bonds' own energies in a dense film or for a large molecule. At a metal, Y usually ends among several cations, of which M is only one and needn't be the nearest, so a film's different bonds can give much the same products. In a silicate X may have no second Si, so that the reaction there cuts no bridge between two Si. These reactions missed our thin check against measurements: the lowest energies of reaction were about 1.1 eV (530%) too low, the measured ones lay between our lowest and typical ones, and one of three orders was wrong. In small molecules all four functionals put such tops about 0.2 eV (15%) under CCSD(T)'s, so their agreement doesn't bound the error. A typical value is also unsure by about 0.2 eV (11 to 27%), from the choice of bonds. In films with a metal, a harder search moved values by up to 0.4 eV (about half their size), and a large molecule's typical ones by far more."], "members": [{"member": "Si–C", "note": "It's over 3 bonds.", "r²SCAN+rVV10": 0.68, "r²SCAN": 1.08, "rev-vdW-DF2": 0.9, "PBE0-D3(BJ)": 0.77}, {"member": "Si–O", "note": "It's over 3 bonds.", "r²SCAN+rVV10": 0.6, "r²SCAN": 1.0, "rev-vdW-DF2": 0.86, "PBE0-D3(BJ)": 0.59}], "agreement": {"margin": 0.1, "all methods": {"on_each_member's_sign": {"agree": 2, "disagree": 0}, "on_each_pair's_order": {"agree": 0, "disagree": 0, "too_close_to_tell": 1}}, "r²SCAN against r²SCAN+rVV10": {"on_each_member's_sign": {"agree": 2, "disagree": 0}, "on_each_pair's_order": {"agree": 0, "disagree": 0, "too_close_to_tell": 1}, "mean_difference": 0.4, "mean_absolute_difference_as_percent_of_the_mean_size": 62.5, "mean_absolute_difference_in_changes_between_members_as_percent_of_their_mean_size": null}, "rev-vdW-DF2 against r²SCAN+rVV10": {"on_each_member's_sign": {"agree": 2, "disagree": 0}, "on_each_pair's_order": {"agree": 0, "disagree": 0, "too_close_to_tell": 1}, "mean_difference": 0.24, "mean_absolute_difference_as_percent_of_the_mean_size": 37.5, "mean_absolute_difference_in_changes_between_members_as_percent_of_their_mean_size": null}, "PBE0-D3(BJ) against r²SCAN+rVV10": {"on_each_member's_sign": {"agree": 2, "disagree": 0}, "on_each_pair's_order": {"agree": 0, "disagree": 0, "too_close_to_tell": 1}, "mean_difference": 0.04, "mean_absolute_difference_as_percent_of_the_mean_size": 7.8, "mean_absolute_difference_in_changes_between_members_as_percent_of_their_mean_size": null}}}]}